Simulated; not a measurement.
{"material": "P6₃/mmc Cr₂AlC(0001) on Pnma Ni₂Ge(001)", "family": "joints between two conductors", "design": {"substrate": "Ni2Ge", "film": "Cr2AlC", "fit": 1}, "method": "One abrupt interface between two stoichiometric slabs in vacuum, at 0 K, with the film strained to the substrate. Indices are on the axes of each space group's standard setting. Each crystal was relaxed beforehand in r²SCAN+rVV10 in VASP. The learned potential PET-MAD ranked its faces and endings, and with D3 chose the arrangement, and but for magnetic metals and some other magnets set the film's thinning and inner displacements and each slab's far face, which DFT holds as they are. r²SCAN+rVV10 in our DFT code (PAW, 480 eV, dipole correction) relaxed up to 6 Å on each side of the interface, and the same atoms of each slab alone, for up to three pairs of endings. The values are those of the pair with the highest work of separation less the cost of its two cuts, which is the potential's less what the bare slabs gain in DFT.", "check_against_measurements": {"summary": "The works were compared with published values for 30 pairs. The 6 pairs of solid elements, whose values rest on estimated surface energies, were 0.27 J/m² off (root mean square), but the 24 of a metal on a carbide, nitride or boride, mostly measured as liquid drops and then raised by 28% (the median by which the solid metals' calculated surface energies exceed their liquids' measured surface tensions), were 1.3 J/m² too high on average, and their differences hardly beat predicting none (1.15 against 1.26 J/m²). The work functions of 41 faces, nearly all of elements, were 0.31 eV off, and 0.11 eV too low on average. Works between other compounds, and the distance, are unchecked. About a fifth of the library was added after this comparison: most of its magnets, ordered alloys and semimetals, every crystal of over 24 atoms, and those with Pr, Nd or a noble gas.", "properties": {"work of separation": {"bar": "missed, with an error in a change of 1.18 J/m², against a bar of 0.45 and 1.44 for predicting no change", "least_change_taken_as_resolved": "1.45 J/m²"}, "contact potential": {"bar": "missed, with an error in a change of 0.41 eV, against a bar of 0.30 and 0.82 for predicting no change", "least_change_taken_as_resolved": "0.45 eV"}}}, "warnings": ["Cr₂AlC is taken to have no magnetic order, and so has no spin here, whether or not r²SCAN would give it a moment.", "Nothing tests how far the two crystals would react in time, or whether this interface could be grown. Other faces, endings or oxygen contents can give very different values."], "substrate": {"formula": "Ni2Ge", "space_group": "Pnma", "lattice_lengths_A": [5.055, 3.787, 7.165], "face": "(001)", "cells_in_the_ending": 1, "outer_planes_before_relaxing": "Ni, Ni at 0.6 Å, Ge at 1.3 Å, Ni at 1.7 Å", "on_the_relaxed_bare_face": "each element's outermost atom lies at a depth of 0.0 Å for Ni and 0.6 Å for Ge", "bare_work_function_eV": 4.76}, "film": {"formula": "Cr2AlC", "space_group": "P6_3/mmc", "lattice_lengths_A": [2.824, 2.824, 12.603], "face": "(0001)", "cells_in_the_ending": 1, "outer_planes_before_relaxing": "Cr, C at 1.1 Å, Cr at 2.1 Å", "on_the_relaxed_bare_face": "each element's outermost atom lies at a depth of 0.0 Å for Cr, 1.0 Å for C and 4.1 Å for Al", "note": "The lattice lengths are the unstrained crystal's, and the bare levels the strained film's.", "bare_work_function_eV": 4.67}, "fit": "8 cells of Cr₂AlC(0001) on 3 of Ni₂Ge(001), with [1-100] along [100], in 57.4 Å² and 136 atoms; the film is strained by +3.4% and +0.6% in the plane and −1.6% along its normal", "values": {"work_of_separation_J_per_m2": 4.57, "shortest_distance_across_A": 2.3, "contact_potential_eV": -0.09}, "standard_errors": {}, "definitions": {"work_of_separation_J_per_m2": "The energy to part the interface into two relaxed slabs, with the film still strained.", "shortest_distance_across_A": "The shortest distance between an atom of the substrate and one of the film.", "contact_potential_eV": "The film's work function less the substrate's, on the bare faces that join."}, "search": ["the learned potential PET-MAD, with D3's dispersion, relaxed 96 placings of 6 pairs of endings, and has a work of separation of 4.73 J/m² for this one", "Ni₂Ge ends, before relaxing and in one cell of its face, in Ni, Ni at 0.6 Å, Ge at 1.3 Å, Ni at 1.7 Å", "Cr₂AlC ends, before relaxing and in one cell of its face, in Cr, C at 1.1 Å, Cr at 2.1 Å"], "other_endings": ["in the same DFT with Cr₂AlC ending in Al, Cr at 2.1 Å, which ranks 0.14 J/m² behind: contact potential −0.24 eV and work of separation 4.39 J/m², with a bare work function of 4.52 eV for Cr₂AlC and Al–Ni nearest across (its joined cell's furthest atom, of Ni, moved 0.43 Å)", "in the same DFT with Ni₂Ge ending in Ni, Ge at 0.4 Å, Ni at 1.1 Å, Ni at 1.7 Å, which ranks 0.29 J/m² behind: contact potential +0.07 eV and work of separation 4.21 J/m², with a bare work function of 4.60 eV for Ni₂Ge and Cr–Ni nearest across (its joined cell's furthest atom, of Ge, moved 0.22 Å)"], "bonding": "shortest distance across 2.30 Å (Cr–Ni, the film's atom first); contacts within 1.17 times their covalent radii and 0.7 Å of both atoms' shortest: Cr–Ni 36.6 per nm² at 2.30–2.98 Å, Cr–Ge 7.0 per nm² at 2.59–2.70 Å", "structure": {"cell_A": [[0.0, 5.055, 0.0], [-11.36, 0.0, 0.0], [0.0, 0.0, 40.32]], "symbols": "Ge Ni Ni Ge Ni Ni Ge Ni Ni Ge Ni Ni Ge Ni Ni Ge Ni Ni Ge Ni Ni Ge Ni Ni Ge Ni Ni Ge Ni Ni Ge Ni Ni Ge Ni Ni Ge Ni Ni Ge Ni Ni Ge Ni Ni Ge Ni Ni Ge Ni Ni Ge Ni Ni Ge Ni Ni Ge Ni Ni Ge Ni Ni Ge Ni Ni Ge Ni Ni Ge Ni Ni Al Cr C Cr Al Cr C Cr Al Cr C Cr Al Cr C Cr Al Cr C Cr Al Cr C Cr Al Cr C Cr Al Cr C Cr Al Cr C Cr Al Cr C Cr Al Cr C Cr Al Cr C Cr Al Cr C Cr Al Cr C Cr Al Cr C Cr Al Cr C Cr", "substrate_atoms": 72, "positions_from_the_learned_potential_A": [[-4.73, 0.93, 7.45], [-4.73, 3.4, 7.9], [-6.63, 1.75, 8.63], [-6.63, 4.14, 8.95], [-4.73, 0.26, 9.8], [-4.73, 2.77, 10.32], [-6.63, 1.48, 10.99], [-6.63, 4.2, 11.35], [-4.73, 0.86, 12.26], [-4.73, 3.59, 12.62], [-6.63, 2.3, 13.3], [-6.63, 4.83, 13.9], [-4.73, 1.06, 14.58], [-4.73, 3.4, 14.96], [-6.62, 1.65, 15.85], [-6.62, 4.03, 16.18], [-4.75, 0.32, 17.02], [-4.78, 2.84, 17.44], [-6.64, 1.52, 18.26], [-6.89, 4.15, 18.47], [-4.71, 1.43, 19.63], [-4.76, 3.99, 19.69], [-6.59, 2.68, 20.5], [-6.53, 0.23, 20.6], [-0.95, 0.93, 7.45], [-0.95, 3.4, 7.9], [-2.84, 1.75, 8.63], [-2.84, 4.14, 8.95], [-0.95, 0.26, 9.8], [-0.95, 2.77, 10.32], [-2.84, 1.48, 10.99], [-2.84, 4.2, 11.35], [-0.95, 0.86, 12.26], [-0.95, 3.59, 12.62], [-2.84, 2.3, 13.3], [-2.84, 4.83, 13.9], [-0.95, 1.06, 14.58], [-0.95, 3.4, 14.96], [-2.84, 1.68, 15.86], [-2.84, 4.06, 16.12], [-0.93, 0.32, 17.03], [-0.9, 2.84, 17.45], [-2.83, 1.59, 18.24], [-2.85, 4.24, 18.34], [-0.98, 1.44, 19.67], [-0.93, 4.0, 19.68], [-2.85, 2.77, 20.45], [-2.85, 0.2, 20.55], [-8.52, 0.93, 7.45], [-8.52, 3.4, 7.9], [-10.41, 1.75, 8.63], [-10.41, 4.14, 8.95], [-8.52, 0.26, 9.8], [-8.52, 2.77, 10.32], [-10.41, 1.48, 10.99], [-10.41, 4.2, 11.35], [-8.52, 0.86, 12.26], [-8.52, 3.59, 12.62], [-10.41, 2.3, 13.3], [-10.41, 4.83, 13.9], [-8.52, 1.06, 14.58], [-8.52, 3.4, 14.96], [-10.43, 1.65, 15.86], [-10.42, 4.03, 16.18], [-8.52, 0.26, 16.92], [-8.53, 2.7, 17.31], [-10.42, 1.52, 18.27], [-10.15, 4.17, 18.47], [-8.53, 1.33, 19.59], [-8.52, 4.0, 20.32], [-10.46, 2.7, 20.51], [-10.51, 0.23, 20.62], [-11.31, 4.85, 32.87], [-1.37, 4.0, 30.73], [-11.31, 3.16, 29.69], [-11.31, 4.84, 28.63], [-1.38, 3.99, 26.55], [-11.33, 4.85, 24.48], [-11.33, 3.17, 23.46], [-1.32, 4.0, 22.28], [-2.79, 4.85, 32.87], [-4.21, 4.0, 30.73], [-2.79, 3.16, 29.69], [-2.79, 4.84, 28.63], [-4.2, 3.99, 26.55], [-2.79, 4.83, 24.44], [-2.79, 3.2, 23.37], [-4.24, 4.0, 22.31], [-1.37, 2.32, 32.87], [-2.79, 1.48, 30.73], [-1.37, 0.63, 29.69], [-1.37, 2.31, 28.63], [-2.79, 1.46, 26.55], [-1.39, 2.33, 24.46], [-1.36, 0.62, 23.39], [-2.79, 1.5, 22.44], [-5.63, 4.85, 32.87], [-7.05, 4.0, 30.73], [-5.63, 3.16, 29.69], [-5.63, 4.84, 28.63], [-7.04, 3.99, 26.56], [-5.61, 4.85, 24.46], [-5.61, 3.17, 23.43], [-7.09, 3.99, 22.51], [-4.21, 2.32, 32.87], [-5.63, 1.48, 30.73], [-4.21, 0.63, 29.69], [-4.21, 2.31, 28.63], [-5.62, 1.46, 26.56], [-4.19, 2.33, 24.46], [-4.21, 0.63, 23.38], [-5.63, 1.51, 22.39], [-8.47, 4.85, 32.87], [-9.89, 4.0, 30.73], [-8.47, 3.16, 29.69], [-8.47, 4.84, 28.63], [-9.89, 3.99, 26.56], [-8.46, 4.87, 24.48], [-8.47, 3.1, 23.48], [-9.86, 3.99, 22.53], [-7.05, 2.32, 32.87], [-8.47, 1.48, 30.73], [-7.05, 0.63, 29.69], [-7.05, 2.31, 28.63], [-8.47, 1.45, 26.57], [-7.04, 2.29, 24.49], [-7.05, 0.66, 23.41], [-8.48, 1.47, 22.26], [-9.89, 2.32, 32.87], [-11.31, 1.48, 30.73], [-9.89, 0.63, 29.69], [-9.89, 2.31, 28.63], [-11.32, 1.46, 26.56], [-9.89, 2.29, 24.51], [-9.88, 0.66, 23.43], [-11.3, 1.51, 22.43]], "relaxed_positions_A": [[-4.73, 0.93, 7.45], [-4.73, 3.4, 7.9], [-6.63, 1.75, 8.63], [-6.63, 4.14, 8.95], [-4.73, 0.26, 9.8], [-4.73, 2.77, 10.32], [-6.63, 1.48, 10.99], [-6.63, 4.2, 11.35], [-4.73, 0.86, 12.26], [-4.73, 3.59, 12.62], [-6.63, 2.3, 13.3], [-6.63, 4.83, 13.9], [-4.73, 1.06, 14.58], [-4.73, 3.4, 14.96], [-6.61, 1.66, 15.85], [-6.62, 4.02, 16.18], [-4.76, 0.3, 17.01], [-4.78, 2.84, 17.48], [-6.62, 1.5, 18.25], [-6.85, 4.16, 18.46], [-4.69, 1.38, 19.64], [-4.77, 3.96, 19.76], [-6.61, 2.64, 20.44], [-6.53, 0.2, 20.62], [-0.95, 0.93, 7.45], [-0.95, 3.4, 7.9], [-2.84, 1.75, 8.63], [-2.84, 4.14, 8.95], [-0.95, 0.26, 9.8], [-0.95, 2.77, 10.32], [-2.84, 1.48, 10.99], [-2.84, 4.2, 11.35], [-0.95, 0.86, 12.26], [-0.95, 3.59, 12.62], [-2.84, 2.3, 13.3], [-2.84, 4.83, 13.9], [-0.95, 1.06, 14.58], [-0.95, 3.4, 14.96], [-2.84, 1.66, 15.86], [-2.84, 4.05, 16.14], [-0.92, 0.3, 17.01], [-0.9, 2.84, 17.49], [-2.83, 1.57, 18.23], [-2.84, 4.24, 18.38], [-0.99, 1.39, 19.68], [-0.92, 3.96, 19.75], [-2.84, 2.74, 20.44], [-2.85, 0.16, 20.61], [-8.52, 0.93, 7.45], [-8.52, 3.4, 7.9], [-10.41, 1.75, 8.63], [-10.41, 4.14, 8.95], [-8.52, 0.26, 9.8], [-8.52, 2.77, 10.32], [-10.41, 1.48, 10.99], [-10.41, 4.2, 11.35], [-8.52, 0.86, 12.26], [-8.52, 3.59, 12.62], [-10.41, 2.3, 13.3], [-10.41, 4.83, 13.9], [-8.52, 1.06, 14.58], [-8.52, 3.4, 14.96], [-10.43, 1.65, 15.85], [-10.42, 4.03, 16.18], [-8.52, 0.26, 16.9], [-8.52, 2.71, 17.33], [-10.42, 1.5, 18.26], [-10.19, 4.17, 18.46], [-8.52, 1.24, 19.56], [-8.51, 3.96, 20.3], [-10.43, 2.65, 20.45], [-10.5, 0.19, 20.64], [-11.31, 4.82, 32.88], [-1.37, 3.98, 30.73], [-11.31, 3.13, 29.7], [-11.31, 4.81, 28.64], [-1.38, 3.96, 26.58], [-11.32, 4.82, 24.5], [-11.31, 3.13, 23.5], [-1.35, 3.94, 22.39], [-2.79, 4.82, 32.88], [-4.21, 3.98, 30.73], [-2.79, 3.13, 29.7], [-2.79, 4.81, 28.64], [-4.21, 3.96, 26.57], [-2.79, 4.82, 24.48], [-2.79, 3.17, 23.47], [-4.22, 3.94, 22.41], [-1.37, 2.29, 32.88], [-2.79, 1.45, 30.73], [-1.37, 0.6, 29.7], [-1.37, 2.28, 28.64], [-2.79, 1.42, 26.59], [-1.37, 2.3, 24.52], [-1.37, 0.6, 23.42], [-2.79, 1.5, 22.48], [-5.63, 4.82, 32.88], [-7.05, 3.98, 30.73], [-5.63, 3.13, 29.7], [-5.63, 4.81, 28.64], [-7.04, 3.95, 26.58], [-5.62, 4.82, 24.49], [-5.63, 3.13, 23.49], [-7.08, 3.93, 22.5], [-4.21, 2.29, 32.88], [-5.63, 1.45, 30.73], [-4.21, 0.6, 29.7], [-4.21, 2.28, 28.64], [-5.63, 1.42, 26.58], [-4.21, 2.29, 24.52], [-4.21, 0.6, 23.42], [-5.62, 1.48, 22.43], [-8.47, 4.82, 32.88], [-9.89, 3.98, 30.73], [-8.47, 3.13, 29.7], [-8.47, 4.81, 28.64], [-9.89, 3.96, 26.58], [-8.47, 4.84, 24.51], [-8.47, 3.08, 23.51], [-9.87, 3.93, 22.51], [-7.05, 2.29, 32.88], [-8.47, 1.45, 30.73], [-7.05, 0.6, 29.7], [-7.05, 2.28, 28.64], [-8.47, 1.42, 26.59], [-7.05, 2.25, 24.52], [-7.05, 0.61, 23.43], [-8.47, 1.43, 22.35], [-9.89, 2.29, 32.88], [-11.31, 1.45, 30.73], [-9.89, 0.6, 29.7], [-9.89, 2.28, 28.64], [-11.31, 1.42, 26.59], [-9.89, 2.25, 24.53], [-9.89, 0.61, 23.44], [-11.32, 1.49, 22.45]], "largest_force_eV_per_A": 0.066}, "run_times": ["structure search with the learned potential PET-MAD and D3 (136 atoms): 224 s on 16 vCPUs (Intel Xeon).", "r²SCAN+rVV10 relaxation of a slab in our DFT code, 7 runs (64 to 136 atoms): 54 to 713 s each on 16 vCPUs (AMD EPYC, Intel Xeon).", "r²SCAN+rVV10 single point of a slab in our DFT code, 7 runs (64 to 136 atoms): 50 to 551 s each on 16 vCPUs (AMD EPYC, Intel Xeon)."]}